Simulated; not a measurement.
{"formula": "Be", "space_group": "P6_3/mmc", "property": "the elastic constants, and the bulk, shear and Young's moduli", "method": {"name": "small strains, starting from the crystal as relaxed in LAK", "program": "VASP 6.6.1", "run_in": "LAK", "as_run": ["VASP strained the relaxed crystal, in LAK."], "in_general": "The cell is strained slightly along each independent direction, its atoms are relaxed, and the elastic constants are read from the stresses, in the ground state's own method and magnetic order. The moduli are Hill's means for a dense polycrystal at 0 K. They say how a perfect crystal gives at first, and nothing of when it yields or breaks. Our DFT code, VASP or ABINIT gives the forces and stresses, and our own scripts fit the constants to them. Outside our DFT code they also relax the atoms, and they correct VASP's stress for its cutoff."}, "notes": ["VASP strained the relaxed crystal, in LAK."], "structure": {"cell": {"a": 2.266, "c": 3.565}, "sites": [["Be", "2c", "1/3", "2/3", 0.25]], "relaxed_in": "LAK", "starting_structure": "a measured one from the Crystallography Open Database"}, "values": {"bulk_modulus_in_GPa": 127, "shear_modulus_in_GPa": 172, "Young's_modulus_in_GPa": 355}, "notes_on_the_results": {"notes": ["Elastic constants in GPa (atoms relaxed under strains of about 2%, x along a and y in the plane of a and b): C₁₁ = 335, C₁₂ = 26.2, C₁₃ = 4.4, C₃₃ = 404, C₄₄ = 181.", "A polycrystal, by Hill's mean: bulk modulus 127 GPa, shear modulus 172 GPa, Young's modulus 355 GPa, Poisson's ratio 0.03."]}, "run_times": {"this_calculation": ["The learned potential PET-OMat, finite-difference Hessian to precondition DFT's relaxation, 4 runs (2 atoms): 1 to 9 s each on 4 vCPUs (Intel Xeon), summing to 19 s.", "VASP, LAK relaxation in a fixed cell for the elastic constants, 4 runs (2 atoms, 29,808 k-points): from 34 s (1 step) to 5.0 min (3 steps) on 16 vCPUs (AMD EPYC), summing to 11 min.", "Together these used 2.9 vCPU-hours."]}}